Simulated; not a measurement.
{"formula": "Rb2UNpSe6", "space_group": "Fm-3m", "property": "effective masses", "method": {"name": "r²SCAN+rVV10 without spin–orbit coupling or phonons, as the bare bands' conductivity masses, averaged over each edge's carriers at 300 K", "program": "The DFT code and BoltzTraP2 26.3.1", "known_error": "We have no test on magnets or on bands as narrow as its electrons', whose masses depend strongly on the functional, and whose real carriers often hop as small polarons."}, "notes": ["The distance to the next band is the least at one k-point, among the states within 0.1 eV of the edge.", "A density-of-states mass is that of one band with both spins which would hold as many carriers.", "Spin–orbit coupling splits a degenerate valence top, and in our tests on nine cubic crystals made the holes' density-of-states mass 1.8 times lighter.", "The moments are held in their order, which a real crystal may have lost at 300 K. Another order, even of nearly the same energy, can halve or double a heavy mass.", "In reality an actinide's 5f bands are much changed by spin–orbit coupling and by correlation, which are left out, so the figures for any edge that is made of them are only a rough guide.", "Coordinates of k are in the reciprocal axes of the conventional cell.", "The remaining notes are on the crystal's structure and ground state.", "A partly filled 5f shell has several states in r²SCAN, and a calculation can end in one that is up to 0.1 eV per atom above the lowest, with another gap and another ranking of the magnetic orders.", "The ground state's moments on uranium and neptunium are the spins alone, without the orbital moments that spin–orbit coupling brings. The real moments on uranium and neptunium, and their order, may be quite different, or they may vanish.", "r²SCAN puts the filled 5f levels of uranium and neptunium too high and the empty ones too low, so the real gap may be much wider than r²SCAN's.", "With spin–orbit coupling a gap in r²SCAN+rVV10 is usually too narrow, so it needn't be nearer the real one than the gap without.", "r²SCAN+rVV10 can choose the wrong magnetic order, or give one to a crystal that really has none."], "caution": "Some of these results are doubtful; see the notes after them.", "values": {"electron_mass_mₑ": 8.0, "electron_density_of_states_mass_mₑ": 12, "effective_density_of_conduction_states_at_300_K_per_cm3": 9.8e+20, "conduction_bottom_at": "near k = (0.73, 0.73, 0.02)", "distance_to_the_next_conduction_band_of_its_spin_eV": 0.0, "distance_to_the_conduction_bottom_of_the_other_spin_eV": 0.2, "hole_mass_mₑ": 1.1, "hole_density_of_states_mass_mₑ": 2.8, "effective_density_of_valence_states_at_300_K_per_cm3": 1.2e+20, "valence_top_at": "Γ", "distance_to_the_next_valence_band_of_its_spin_eV": 0.0, "distance_to_the_valence_top_of_the_other_spin_eV": 0.15}, "structure": {"cell": {"a": 10.848}, "sites": [["Rb", "8c", 0.25, 0.25, 0.25], ["U", "4a", 0, 0, 0], ["Np", "4b", 0.5, 0.5, 0.5], ["Se", "24e", 0.2455, 0, 0]], "relaxed_in": "r²SCAN+rVV10", "starting_structure": "a calculated one from the Alexandria database"}, "ground_state": {"method": "r²SCAN+rVV10", "program": "dft", "energy_above_hull_meV_per_atom": 79, "magnetic_order": "ferromagnetic", "kind_of_order_is_decided_in_this_method": false}, "notes_on_the_results": {"notes": ["Spin–orbit coupling, which is left out, takes much of r²SCAN+rVV10's gap, so the real masses may be far from these, and even several times lighter.", "Three bands of one spin meet at the valence top, to within 5 meV.", "HSE06 puts the conduction bottom at Γ, so the electrons' masses may differ from these.", "The gap of these bands, 0.19 eV, is well under HSE06's, 0.70, so their edges may be other states than the real ones, or have other shapes.", "The remaining notes are on the crystal's structure and ground state.", "The magnetic order is undecided, since the orders that were compared may have ended in different structures or states."]}, "run_times": {"this_property": ["r²SCAN+rVV10 single point with band energies, 6 runs (10 atoms, 128 k-points, spin-polarised): from 21 s (bands at 16 k-points) to 2.6 min (bands at 320 k-points) on 16 vCPUs, summing to 6.3 min.", "r²SCAN+rVV10 single point with band energies (10 atoms, 128 k-points, bands at 1 k-point, spin-polarised): 2.0 min on 4 vCPUs (Intel Xeon).", "BoltzTraP2, band interpolation and Boltzmann transport (10 atoms, 16 bands, 361 irreducible k-points): 16 s on 4 vCPUs (AMD EPYC).", "Together these used 1.8 vCPU-hours."]}}